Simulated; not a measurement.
{"formula": "Eu5Pt2", "space_group": "C2/c", "property": "relaxed structure and formation energy", "method": {"name": "r²SCAN", "program": "our DFT code", "known_error": "On alloys and other crystals with few anions or none in our tests, it missed measured formation enthalpies by 0.05 eV per atom and volumes by 1.5% on average. Its competing phases and elements may have used any of our builds. Put on one zero, their energies agreed within 0.13 meV per atom in nine of ten, but about one magnetic run in fifty ended in another state."}, "notes": ["A learned potential took the relaxation's first steps, and DFT finished it. No distortion of lower symmetry was looked for, except any that an order of spins or orbitals brings, so the crystal may be unstable against one.", "The values with spin–orbit coupling rest on a further run, with no atom moved and the spins started along c. All the others leave it out. In our tests on six compounds, our DFT code and VASP differed by 0.01 eV per atom on average in the coupling's effect on the formation energy.", "The hull is built from a list of measured and predicted phases of these elements, in the same method. Most of those were relaxed by a learned potential and then loosely by DFT, which in a few left the potential's cell as it was.", "In our tests the cohesive energies of 22 transition metals missed by 0.4 eV per atom on average, and a compound carries its elements' errors in proportion.", "The states at the Fermi level are averaged over about 0.1 eV.", "A label such as Eu1 counts that element's sites, in the structure's order.", "The formation energy is relative to distorted bcc Eu (antiferromagnetic in r²SCAN) and fcc Pt.", "Our list of phases has no other structure of this formula, so none was compared.", "r²SCAN puts Eu's filled 4f levels too high, which narrows the gap of a compound of divalent Eu or closes it, and its volume can be 5% too small.", "r²SCAN can choose the wrong magnetic order in a metal."], "values": {"formation_energy_eV_per_atom": -0.737, "energy_above_hull_meV_per_atom": 0, "cohesive_energy_eV_per_atom": 3.92, "band_gap_eV": 0.0, "states_at_fermi_level_per_eV_per_atom": 0.77, "unenhanced_sommerfeld_coefficient_mJ_per_K2_per_mol_of_atoms": 1.81, "density_g_per_cm3": 8.83, "volume_Å3_per_atom": 30.89, "magnetic_order": "ferromagnetic", "kind_of_order_is_decided_in_this_method": true, "net_moment_μB_per_formula_unit": 36.38, "formation_energy_with_spin_orbit_eV_per_atom": -0.721, "band_gap_with_spin_orbit_eV": 0.0, "states_at_fermi_level_with_spin_orbit_per_eV_per_atom": 0.92, "dimensions_of_bonding": 3, "is_polar": false, "nearest_neighbours_Å": {"Eu–Pt": 2.96}, "neighbours": {"Eu1": "4 Pt (2 at 3.06 and 2 at 3.07 Å) and 6 Eu (2 at 3.59, 2 at 3.68 and 2 at 3.78 Å)", "Eu2": "3 Pt (1 at 2.96, 1 at 2.99 and 1 at 3.54 Å, the nearest two 137° apart) and 7 Eu at 3.68 to 3.94 Å", "Eu3": "3 Pt (1 at 3.01, 1 at 3.09 and 1 at 3.22 Å) and 10 Eu at 3.59 to 4.12 Å", "Pt": "8 Eu at 2.96 to 3.54 Å"}, "lowest_mixture_of_other_formulas": [{"formula": "Eu7Pt3", "space_group": "Pnma", "share_of_atoms": 0.714, "formation_energy_eV_per_atom": -0.769, "structure_is_by_analogy": true}, {"formula": "Eu3Pt", "space_group": "Pnma", "share_of_atoms": 0.286, "formation_energy_eV_per_atom": -0.643, "structure_is_by_analogy": true}], "energy_above_that_mixture_meV_per_atom": -4}, "structure": {"cell": {"a": 16.604, "b": 6.787, "c": 7.738, "beta": 97.31}, "sites": [["Eu", "4e", 0, 0.076, 0.25], ["Eu", "8f", 0.0906, 0.3906, 0.9201], ["Eu", "8f", 0.2182, 0.0754, 0.3198], ["Pt", "8f", 0.1092, 0.2084, 0.5803]], "relaxed_in": "r²SCAN", "before_relaxation": {"source": "a calculated one from the Materials Project", "space_group": "C2/c", "cell": {"a": 16.596, "b": 6.882, "c": 7.749, "beta": 97.29}, "sites": [["Eu", "4e", 0, 0.0711, 0.25], ["Eu", "8f", 0.0912, 0.3939, 0.9191], ["Eu", "8f", 0.2181, 0.0764, 0.3202], ["Pt", "8f", 0.1086, 0.211, 0.5807]]}}, "notes_on_the_results": {"notes": ["The relaxed crystal is itself among the listed phases, one from the Materials Project, and the Materials Project or the COD lists a sample in its space group."]}, "run_times": {"relaxation_and_ground_state": ["Our DFT code, r²SCAN single point (14 atoms, 30 k-points, spin-polarised): 38 s on 4 vCPUs (AMD EPYC).", "Our DFT code, r²SCAN single point, 22 runs (spin-polarised): from 21 s (14 atoms, 100 k-points, light settings) to 1.9 min (28 atoms, 60 k-points, light settings) on 16 vCPUs, summing to 18 min.", "Our DFT code, r²SCAN relaxation, 2 runs (spin-polarised): 46 s (14 atoms, 100 k-points, 4 steps) and 80 s (28 atoms, 50 k-points, 5 steps) on 16 vCPUs (AMD EPYC).", "Our DFT code, r²SCAN single point with band energies (14 atoms, 240 k-points, bands at 158 k-points, spin-polarised): 91 s on 16 vCPUs (AMD EPYC).", "Our DFT code, r²SCAN single point with density of states (14 atoms, 50 k-points, 400-point k-mesh for the density of states, spin-polarised): 48 s on 16 vCPUs (AMD EPYC).", "Our DFT code, r²SCAN+SOC single point with density of states (14 atoms, 50 k-points, 400-point k-mesh for the density of states): 3.1 min on 16 vCPUs (AMD EPYC).", "Together these used 6.8 vCPU-hours."]}}